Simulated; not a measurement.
{"formula": "SiTe2", "space_group": "P2_1/c", "property": "electronic permittivity and Born charges", "method": {"name": "HSE06 perturbation theory, with the ions held, on the structure from r²SCAN+rVV10", "program": "dft", "known_error": "In our tests of HSE06 on 19 crystals without moments, the electronic permittivity was typically 2% from the measured one, and at worst 35% too low."}, "notes": ["Those differ slightly, which adds to the error of any difference between the runs, and can by itself fail a check.", "The structure's stability wasn't tested in HSE06.", "The values leave out spin–orbit coupling.", "The remaining notes are on the crystal's structure and ground state.", "Without spin–orbit coupling, a narrow gap in r²SCAN+rVV10 of a compound of Sb, Te, Hg or Tl can be too wide as well as too narrow.", "With spin–orbit coupling a gap in r²SCAN+rVV10 is usually too narrow, so it needn't be nearer the real one than the gap without."], "caution": "Some of these results are doubtful; see the notes after them.", "structure": {"cell": {"a": 6.697, "b": 9.222, "c": 6.615, "beta": 98.33}, "sites": [["Si", "4e", 0.1218, 0.1346, 0.1179], ["Te", "4e", 0.2521, 0.6063, 0.5048], ["Te", "4e", 0.2538, 0.132, 0.4941]], "relaxed_in": "r²SCAN+rVV10", "starting_structure": "a guess, made by putting other elements into another crystal's structure, and relaxing or resizing it with learned potentials"}, "values": {"electronic_permittivity": null, "refractive_index": null, "principal_refractive_indices": null, "birefringence": null, "reflectance_below_the_gap": null, "electronic_polarisability_Å3_per_formula_unit": null, "electronic_permittivity_tensor": null, "born_charges_e": null}, "ground_state": {"method": "r²SCAN+rVV10", "program": "dft", "energy_above_hull_meV_per_atom": 7, "magnetic_order": "none"}, "notes_on_the_results": {"notes": ["The numbers that follow are only as calculated, and are too unsure to count as results. The response to a field didn't converge with the k-points of our usual mesh, and a run on a finer one gave no result.", "Electronic permittivity ε∞, with the ions held: 7.22 along b, and from 6.29 to 7.58 in the plane of a and c, with a mean of 7.03. Well below the gap and above the vibrations, the mean gives a refractive index of 2.651, and the birefringence is 0.244. Light that passes straight through the layers has indices of 2.687 and 2.730, which differ by 0.043.", "Born charges in e, as means over directions: Si +2.05 (principal values +0.91, +2.28 and +2.95), Te1 −0.93 (principal values −1.51, −0.87 and −0.41), Te2 −1.11 (principal values −1.88, −1.00 and −0.46).", "Where the gap without exact exchange is narrow or closed, as it is here, HSE06's electronic permittivity can be far off.", "The remaining notes are on the crystal's structure and ground state.", "The crystal lies 7 meV per atom above another structure of this formula, one built by analogy with a form of SiS₂, in space group P2_1/c too, whose strongest bonds, judged by their lengths, form a three-dimensional network."]}, "run_times": {"this_property": ["HSE06 single point (12 atoms, 24 k-points): 27 s on 16 vCPUs (AMD EPYC).", "HSE06 DFPT permittivity and Born charges with their ground state (12 atoms, 24 k-points): 21 min on 32 vCPUs (AMD EPYC).", "r²SCAN DFPT permittivity and Born charges with their ground state (12 atoms, 24 k-points): 88 s on 16 vCPUs (AMD EPYC).", "r²SCAN DFPT permittivity and Born charges with their ground state (12 atoms, 60 k-points, further k-points of its own for the field's response): 96 s on 16 vCPUs (AMD EPYC).", "HSE06 DFPT permittivity and Born charges with their ground state, unfinished (12 atoms, 90 k-points): 10 h on 32 vCPUs (AMD EPYC).", "Together these used 332 vCPU-hours."]}}